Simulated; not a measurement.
{"formula": "C30H30HgN4", "space_group": "P-1", "property": "effective masses", "method": {"name": "r²SCAN+rVV10 without spin–orbit coupling or phonons, as the bare bands' conductivity masses, averaged over each edge's carriers at 300 K", "program": "The DFT code and BoltzTraP2 26.3.1"}, "notes": ["A carrier's mass is the harmonic mean over directions.", "The distance to the next band is the least at one k-point, among the states within 0.1 eV of the edge.", "Values are capped at 50 mₑ. A heavier mass is only rough, and the interpolation's noise can make it far too light.", "Coordinates of k are in the reciprocal axes of the conventional cell."], "caution": "Some of these results are doubtful; see the notes after them.", "values": {"electron_mass_mₑ": 1.7, "electron_masses_by_direction_mₑ": {"at 2° from the normal to the bc plane": 0.86, "at 4° from b": 1.9, "along c": 36}, "electron_density_of_states_mass_mₑ": 2.4, "effective_density_of_conduction_states_at_300_K_per_cm3": 9.2e+19, "conduction_bottom_at": "zone-boundary point k = (0.5, 0, 0.5)", "distance_to_the_next_conduction_band_eV": 0.32, "hole_mass_mₑ": 5.7, "hole_masses_by_direction_mₑ": {"along [01−1]": 2.2, "at 11° from the normal to the bc plane": 20, "at 14° from [111]": "over 50"}, "hole_density_of_states_mass_mₑ": 9.1, "effective_density_of_valence_states_at_300_K_per_cm3": 6.8e+20, "valence_top_at": "near k = (0.12, 0.22, −0.25)", "distance_to_the_next_valence_band_eV": 0.01}, "structure": {"cell": {"a": 6.17, "b": 9.065, "c": 10.615, "alpha": 86.69, "beta": 88.48, "gamma": 86.86}, "sites": [["N", "2i", 0.0207, 0.7312, 0.5632], ["N", "2i", 0.1742, 0.7096, 0.066], ["H", "2i", 0.051, 0.1453, 0.6025], ["H", "2i", 0.1455, 0.326, 0.5975], ["H", "2i", 0.1833, 0.4251, 0.9078], ["H", "2i", 0.1552, 0.0933, 0.2819], ["H", "2i", 0.2222, 0.8987, 0.5043], ["H", "2i", 0.2816, 0.1875, 0.5075], ["H", "2i", 0.279, 0.6165, 0.7472], ["H", "2i", 0.2705, 0.8242, 0.6583], ["H", "2i", 0.2641, 0.1725, 0.7932], ["H", "2i", 0.2773, 0.2859, 0.1263], ["H", "2i", 0.3607, 0.7227, 0.5268], ["H", "2i", 0.3392, 0.4227, 0.4253], ["H", "2i", 0.3849, 0.861, 0.3192], ["H", "2i", 0.4332, 0.6082, 0.2599], ["H", "2i", 0.4892, 0.6284, 0.0325], ["Hg", "1a", 0, 0, 0], ["C", "2i", 0.0259, 0.3819, 0.3507], ["C", "2i", 0.0693, 0.4609, 0.8348], ["C", "2i", 0.1222, 0.5691, 0.744], ["C", "2i", 0.122, 0.2309, 0.541], ["C", "2i", 0.1332, 0.602, 0.1612], ["C", "2i", 0.2291, 0.7964, 0.5634], ["C", "2i", 0.2244, 0.4522, 0.3515], ["C", "2i", 0.2779, 0.5575, 0.2576], ["C", "2i", 0.2863, 0.9616, 0.8963], ["C", "2i", 0.3107, 0.0777, 0.233], ["C", "2i", 0.3613, 0.7151, 0.0117], ["C", "2i", 0.3607, 0.0696, 0.8095], ["C", "2i", 0.3803, 0.1865, 0.1459], ["C", "2i", 0.4197, 0.8318, 0.9185], ["C", "2i", 0.4404, 0.9489, 0.2547]], "relaxed_in": "r²SCAN+rVV10", "starting_structure": "a measured one from the Crystallography Open Database"}, "ground_state": {"method": "r²SCAN+rVV10", "program": "dft", "energy_above_hull_meV_per_atom": 195, "magnetic_order": "none"}, "notes_on_the_results": {"notes": ["Holes, whose edge lies at a point near k = (0.12, 0.22, −0.25): 2.18 mₑ along [01−1], 20.0 at 11° from the normal to the bc plane and 58 at 14° from [111], with a harmonic mean of 5.70. Their density-of-states mass, with all bands and valleys, is 9.06 mₑ. At the edge's own wavevector, the next band lies 0.15 eV lower. Among the states within 0.1 eV of the edge, that vertical distance falls to about 0.01 eV.", "The remaining notes are on the crystal's structure and ground state.", "In our tests on crystals of molecules, so narrow a gap in r²SCAN+rVV10 was typically 25 to 40% narrower than HSE06's, which may itself be too narrow."], "on_the_method": {"known_error": "We have no test on crystals of molecules or on bands as narrow as its holes', whose masses depend strongly on the functional, and whose real carriers often hop as small polarons."}}, "run_times": {"this_property": ["r²SCAN+rVV10 single point with band energies, 6 runs (65 atoms, 18 k-points): from 14 s (bands at 1 k-point) to 91 s (bands at 320 k-points) on 16 vCPUs (Intel Xeon), summing to 5.5 min.", "BoltzTraP2, band interpolation and Boltzmann transport (65 atoms, 4 bands, 573 irreducible k-points): 4 s on 4 vCPUs (AMD EPYC).", "Together these used 89 vCPU-minutes."]}}